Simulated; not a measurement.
{"formula": "Hf8C4ON3", "space_group": "R-3m", "property": "relaxed structure and formation energy", "method": {"name": "r²SCAN", "program": "dft", "known_error": "On compounds other than oxides and halides in our tests, it missed measured formation enthalpies by 0.06 eV per atom and volumes by 1.6% on average. Its competing phases and elements may have used any of our builds. Put on one zero, their energies agreed within 0.13 meV per atom in nine of ten, but about one magnetic run in fifty ended in another state."}, "notes": ["A learned potential took the relaxation's first steps, and DFT finished it. No distortion of lower symmetry was looked for, except any that an order of spins or orbitals brings, so the crystal may be unstable against one.", "The values with spin–orbit coupling rest on a further run, with no atom moved. All the others leave it out.", "The hull is built from a list of measured and predicted phases of these elements, in the same method. Most of those were relaxed by a learned potential and then loosely by DFT, which in a few left the potential's cell as it was.", "In our tests the cohesive energies of 22 transition metals missed by 0.4 eV per atom on average, and a compound carries its elements' errors in proportion.", "The states at the Fermi level are averaged over about 0.1 eV.", "A label such as Hf1 counts that element's sites, in the structure's order.", "The formation energy is relative to hcp Hf, graphite, O₂ molecules and N₂ molecules.", "Our list of phases has no other structure of this formula, so none was compared."], "values": {"formation_energy_eV_per_atom": -1.648, "energy_above_hull_meV_per_atom": 32, "cohesive_energy_eV_per_atom": 7.81, "band_gap_eV": 0.0, "states_at_fermi_level_per_eV_per_atom": 0.18, "unenhanced_sommerfeld_coefficient_mJ_per_K2_per_mol_of_atoms": 0.43, "density_g_per_cm3": 13.18, "volume_Å3_per_atom": 12.08, "magnetic_order": "none", "formation_energy_with_spin_orbit_eV_per_atom": -1.643, "band_gap_with_spin_orbit_eV": 0.0, "states_at_fermi_level_with_spin_orbit_per_eV_per_atom": 0.19, "dimensions_of_bonding": 3, "is_polar": false, "nearest_neighbours_Å": {"Hf–C": 2.23, "Hf–N": 2.31, "Hf–O": 2.36}, "neighbours": {"Hf1": "3 C at 2.28 Å and 3 N at 2.31 Å [HfC₃N₃ octahedron]", "Hf2": "3 C (1 at 2.23 and 2 at 2.28 Å), 2 N at 2.31 Å and 1 O at 2.36 Å [HfC₃N₂O octahedron]", "C1": "6 Hf at 2.23 Å", "C2": "6 Hf at 2.28 Å", "O": "6 Hf at 2.36 Å", "N": "6 Hf at 2.31 Å"}, "shortest_distances_of_other_pairs_Å": {"Hf–Hf": 3.14}, "lowest_mixture_of_other_formulas": [{"formula": "Hf3C2N", "space_group": "Immm", "share_of_atoms": 0.469, "formation_energy_eV_per_atom": -1.428, "structure_is_from": "Alexandria"}, {"formula": "Hf2CN", "space_group": "I4_1/amd", "share_of_atoms": 0.375, "formation_energy_eV_per_atom": -1.568, "structure_is_from": "our own calculations"}, {"formula": "HfO2", "space_group": "P2_1/c", "share_of_atoms": 0.094, "formation_energy_eV_per_atom": -3.802, "structure_is_from": "the Materials Project"}, {"formula": "Hf3N", "space_group": "P6_322", "share_of_atoms": 0.062, "formation_energy_eV_per_atom": -1.051, "structure_is_from": "Alexandria"}], "energy_above_that_mixture_meV_per_atom": 32}, "structure": {"cell": {"a": 6.484, "c": 15.927}, "sites": [["Hf", "6c", 0, 0, 0.2515], ["Hf", "18h", 0.1633, 0.8367, 0.08], ["C", "3a", 0, 0, 0], ["C", "9e", 0.5, 0, 0], ["O", "3b", 0, 0, 0.5], ["N", "9d", 0.5, 0, 0.5]], "relaxed_in": "r²SCAN", "before_relaxation": {"source": "a calculated one from the Alexandria database", "space_group": "R-3m", "cell": {"a": 6.502, "c": 15.953}, "sites": [["Hf", "6c", 0, 0, 0.2512], ["Hf", "18h", 0.1634, 0.8366, 0.0803], ["C", "3a", 0, 0, 0], ["C", "9e", 0.5, 0, 0], ["O", "3b", 0, 0, 0.5], ["N", "9d", 0.5, 0, 0.5]]}}, "notes_on_the_results": {"notes": ["Through its 3 C and 3 N, Hf1 shares edges with 12 Hf, and corners with 6 Hf (Hf–C/N–Hf 180°). Through its 3 C, 1 O and 2 N, Hf2 shares edges with 12 Hf, and corners with 6 Hf (Hf–C/N/O–Hf 180°).", "No lower state came from starting with parallel spins."]}, "run_times": {"relaxation_and_ground_state": ["The learned potential PET-MAD, first guess at the structure, which DFT may not use (16 atoms): 13 s on 4 vCPUs (AMD EPYC).", "r²SCAN single point, 2 runs (16 atoms): 16 s (4×4×4 k-mesh, spin-polarised) and 38 s (6×6×6 k-mesh, light settings) on 4 vCPUs (Intel Xeon).", "r²SCAN single point, 3 runs (16 atoms): from 9 s (10×10×10 k-mesh) to 11 s (6×6×6 k-mesh, spin-polarised, light settings) on 16 vCPUs, summing to 30 s.", "r²SCAN relaxation, 2 runs (16 atoms): 21 s (6×6×6 k-mesh, 5 steps) and 23 s (10×10×10 k-mesh, 4 steps) on 16 vCPUs.", "r²SCAN single point with band energies (16 atoms, 6×6×6 k-mesh, bands at 116 k-points): 20 s on 16 vCPUs (Intel Xeon).", "r²SCAN single point with density of states (16 atoms, 98 k-points, 784-point k-mesh for the density of states): 7 s on 16 vCPUs (AMD EPYC).", "r²SCAN+SOC single point with density of states (16 atoms, 98 k-points, 784-point k-mesh for the density of states): 24 s on 16 vCPUs (AMD EPYC).", "Together these used 38 vCPU-minutes."]}}